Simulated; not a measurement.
{"material": "amorphous ScYO₃ on monolayer WSe₂", "family": "amorphous insulators on monolayer channels", "design": {"channel": "WSe2", "host": "Sc", "guest": "Y", "share": 0.5, "nitrogen": 0}, "what": "one periodic stack of amorphous ScYO₃ and monolayer WSe₂, with two interfaces", "formula": "Sc24W12Y24H8O76Se24", "method": "A stack is periodic, with one perfect trigonal prismatic sheet of 12 formula units between the two faces of a film of the insulator. The film was melted and quenched alone by the learned potential PET-MAD, with every mass set to 25 u, and four hydrogens on each face, which extra anions balance (two H₂O in an oxide). Restraints kept it within 21 Å, the anions apart, and each hydrogen on an anion near its face. That potential, with D3's dispersion, laid the sheet on the film and set the stack's height. Then r²SCAN+rVV10 relaxed its atoms for up to about eight steps at Γ, and r²SCAN at one other k-point lined up the sheet and the film's middle by the potentials at their atoms. The insulator's edges are medians over 6 cells of the glass alone, which PET-MAD quenched and r²SCAN relaxed. They are from PBE0 with 1/ε∞ of exact exchange, in one snapshot of PET-MAD's zero-point and 300 K vibrations. The sheet is cut from the 2H crystal, as r²SCAN+rVV10 relaxes that. Its edges are the free sheet's in HSE06, each moved as spin–orbit coupling moves r²SCAN's. The code is our DFT code, but for the crystal, the spin–orbit shifts and the glass's ε∞, which are VASP's.", "check_against_measurements": {"summary": "This method failed its check, against 20 barriers for holes by photoemission on MoS₂ and WS₂ of one or more layers. A change of insulator was 1.31 eV off (root mean square), where 0.5 was allowed and predicting no change gives 1.28. The values were 1.0 eV off, and the worst, one each of TiO₂ and ZnO, 2.5 eV. Three changes of channel on silica were 0.95 eV off, against 0.57. Six conduction edges by internal photoemission were from 0.4 eV too low to 1.4 eV too high. These figures are from before hydrogen was tethered to the anions in the melt. The channel's gap, which the barrier for electrons subtracts, is unchecked, as are the density, the permittivity and the bonds.", "properties": {}}, "caveats": ["The barriers rest on the dipoles of the film's faces, which the potential and the assumed amount of hydrogen set, and the standard errors leave that out. The potential feels no long-range field, and nothing keeps a film unpolarised. So a stack's barriers are for the film's middle, between faces whose own can differ by 2 eV. An insulator that is grown on a sheet may meet it quite differently, and its screening of the sheet's gap isn't included.", "A stack has a gap if r²SCAN gives it over 0.3 eV at its one k-point. The others are averaged in, and the mean is unsound if they are the majority.", "By our own rule, a cell is partly crystallised if its cations' strongest Bragg peak is over half a perfect crystal's. Glassy ones have 0.15 to 0.4 of it, and some lie between.", "The hybrid's gaps of these glasses can miss those of real films by about 2 eV either way. Silica's is 9.9 eV against a measured 8.9 (Afanas'ev and Stesmans, 2000).", "The quick quench leaves defects in some films, such as molecules of water, or silicon with under four anions."], "this_stack": {"electron_barrier_ev": 2.307, "hole_barrier_ev": 1.807, "r2scan_gap_at_one_k_point_ev": 2.248}, "mean_of_all_stacks": {"electron_barrier_ev": 2.62, "hole_barrier_ev": 1.496, "percent_with_a_gap": 100.0}, "partly_crystallised": false, "strongest_bragg_peak_of_the_cations": 0.225, "closest_pair_across_without_hydrogen": {"atoms": "Se–O", "angstrom": 2.85}, "hydrogens_on_no_anion": 0, "oxygens_with_two_or_more_hydrogens": 0, "quench_ps": 14.7, "structure_from_learned_potential": {"lattice_angstrom": [[11.424, 0.0, 0.0], [-5.712, 9.894, 0.0], [0.0, 0.0, 24.81]], "sites_fractional": [["W", 0.1765, 0.6557, 0.0709], ["Se", 0.8433, 0.3238, 0.0033], ["Se", 0.843, 0.3246, 0.1361], ["W", 0.3431, 0.9896, 0.0708], ["Se", 0.011, 0.656, 0.0027], ["Se", 0.008, 0.6565, 0.1368], ["W", 0.1769, 0.1554, 0.0704], ["Se", 0.8437, 0.8233, 0.0023], ["Se", 0.8451, 0.8227, 0.1359], ["W", 0.3426, 0.4889, 0.0703], ["Se", 0.0108, 0.1561, 0.0036], ["Se", 0.0097, 0.1561, 0.1367], ["W", 0.509, 0.8228, 0.0702], ["Se", 0.1768, 0.4898, 0.0032], ["Se", 0.1765, 0.4886, 0.1375], ["W", 0.5093, 0.3225, 0.0702], ["Se", 0.178, 0.9901, 0.0029], ["Se", 0.1758, 0.9886, 0.1374], ["W", 0.677, 0.6561, 0.0695], ["Se", 0.3425, 0.3223, 0.0029], ["Se", 0.3423, 0.322, 0.1375], ["W", 0.8442, 0.9894, 0.0697], ["Se", 0.5091, 0.6562, 0.0032], ["Se", 0.5106, 0.656, 0.1368], ["W", 0.675, 0.1577, 0.0696], ["Se", 0.3425, 0.8224, 0.0036], ["Se", 0.3433, 0.8226, 0.1381], ["W", 0.8421, 0.4906, 0.0695], ["Se", 0.5081, 0.1558, 0.0029], ["Se", 0.5099, 0.157, 0.1376], ["W", 0.0108, 0.8233, 0.0693], ["Se", 0.6753, 0.4891, 0.0024], ["Se", 0.676, 0.4899, 0.1368], ["W", 0.0109, 0.3236, 0.07], ["Se", 0.6765, 0.9899, 0.0032], ["Se", 0.6771, 0.9924, 0.1354], ["Y", 0.1232, 0.8269, 0.4908], ["O", 0.0135, 0.7399, 0.7069], ["Sc", 0.0954, 0.9233, 0.3028], ["O", 0.8604, 0.5129, 0.6464], ["O", 0.8774, 0.071, 0.7095], ["O", 0.2898, 0.4867, 0.5477], ["Y", 0.6969, 0.3914, 0.7931], ["O", 0.7042, 0.0409, 0.5002], ["O", 0.548, 0.7157, 0.5389], ["O", 0.2906, 0.28, 0.742], ["Y", 0.8713, 0.7822, 0.3983], ["Y", 0.3162, 0.1992, 0.8165], ["Sc", 0.5994, 0.7182, 0.6179], ["O", 0.2013, 0.5572, 0.3383], ["Y", 0.8028, 0.6596, 0.6779], ["O", 0.9409, 0.0803, 0.5778], ["Y", 0.7851, 0.1395, 0.4197], ["Sc", 0.2459, 0.2182, 0.2717], ["Y", 0.5397, 0.5978, 0.4545], ["Sc", 0.957, 0.1546, 0.8365], ["O", 0.1818, 0.3096, 0.3217], ["Sc", 0.2561, 0.4464, 0.7816], ["Sc", 0.9353, 0.5294, 0.4253], ["O", 0.5612, 0.5272, 0.6271], ["O", 0.9186, 0.1709, 0.3519], ["O", 0.1901, 0.9322, 0.5819], ["O", 0.266, 0.3544, 0.6412], ["O", 0.5474, 0.9432, 0.7306], ["Sc", 0.4398, 0.4046, 0.6893], ["O", 0.4166, 0.4101, 0.2694], ["Y", 0.6624, 0.3262, 0.6408], ["Sc", 0.43, 0.7287, 0.7316], ["Sc", 0.3588, 0.2119, 0.466], ["Sc", 0.1517, 0.431, 0.6124], ["O", 0.2845, 0.0953, 0.3124], ["Y", 0.6584, 0.4115, 0.3522], ["O", 0.8848, 0.7641, 0.3063], ["O", 0.4037, 0.0216, 0.6668], ["O", 0.874, 0.1984, 0.2526], ["O", 0.2552, 0.3003, 0.4323], ["Y", 0.7802, 0.8906, 0.5239], ["O", 0.7602, 0.5499, 0.4242], ["O", 0.2797, 0.0262, 0.7616], ["Y", 0.6476, 0.6724, 0.2863], ["Sc", 0.3821, 0.0834, 0.5872], ["O", 0.3904, 0.4383, 0.83], ["Sc", 0.9514, 0.5126, 0.573], ["O", 0.3057, 0.0139, 0.4453], ["Sc", 0.2446, 0.691, 0.2796], ["Sc", 0.0892, 0.0363, 0.566], ["O", 0.5014, 0.4193, 0.5032], ["O", 0.069, 0.0251, 0.6557], ["O", 0.2651, 0.1928, 0.5424], ["O", 0.7095, 0.1627, 0.6423], ["O", 0.0223, 0.9848, 0.3684], ["O", 0.6909, 0.9337, 0.6072], ["O", 0.1487, 0.6056, 0.6128], ["O", 0.0255, 0.3566, 0.6759], ["O", 0.6954, 0.5098, 0.2717], ["Sc", 0.5222, 0.8191, 0.3596], ["Sc", 0.5469, 0.9629, 0.6454], ["O", 0.7099, 0.8561, 0.3429], ["O", 0.8888, 0.4755, 0.3394], ["Sc", 0.5595, 0.5843, 0.7949], ["O", 0.5476, 0.5443, 0.3634], ["Y", 0.1809, 0.9319, 0.6852], ["O", 0.6382, 0.248, 0.7249], ["Y", 0.4201, 0.0591, 0.364], ["O", 0.7795, 0.1122, 0.8009], ["O", 0.6328, 0.4953, 0.7342], ["Sc", 0.2383, 0.6828, 0.407], ["Sc", 0.082, 0.1717, 0.3901], ["Y", 0.1338, 0.369, 0.4839], ["O", 0.0658, 0.0496, 0.2555], ["O", 0.4085, 0.6567, 0.4088], ["O", 0.8079, 0.78, 0.603], ["O", 0.7202, 0.7964, 0.7005], ["O", 0.0704, 0.2843, 0.7786], ["O", 0.5614, 0.7566, 0.795], ["O", 0.9926, 0.9153, 0.5015], ["O", 0.8733, 0.945, 0.8183], ["O", 0.4431, 0.7443, 0.6475], ["O", 0.5128, 0.262, 0.4123], ["O", 0.2375, 0.613, 0.7542], ["Y", 0.0102, 0.3771, 0.3098], ["Y", 0.0471, 0.5643, 0.7084], ["O", 0.1318, 0.1364, 0.867], ["O", 0.7982, 0.3258, 0.4401], ["O", 0.7228, 0.783, 0.4499], ["O", 0.7611, 0.3489, 0.561], ["Y", 0.871, 0.0135, 0.2893], ["O", 0.509, 0.2097, 0.817], ["O", 0.8926, 0.4338, 0.7636], ["Sc", 0.4756, 0.0773, 0.7502], ["O", 0.7217, 0.8553, 0.2328], ["Y", 0.4838, 0.9867, 0.4855], ["O", 0.9636, 0.6088, 0.5079], ["O", 0.4505, 0.2676, 0.6271], ["O", 0.2975, 0.7751, 0.4847], ["O", 0.4495, 0.9402, 0.5724], ["Y", 0.1017, 0.2096, 0.6985], ["O", 0.0633, 0.7334, 0.4091], ["O", 0.9778, 0.1739, 0.4559], ["O", 0.4236, 0.5477, 0.7306], ["Sc", 0.3971, 0.3846, 0.5736], ["O", 0.9788, 0.2663, 0.8988], ["O", 0.3447, 0.8313, 0.3448], ["O", 0.0979, 0.5016, 0.4357], ["O", 0.4457, 0.6794, 0.2935], ["Sc", 0.3567, 0.5041, 0.3383], ["O", 0.0079, 0.366, 0.5553], ["Y", 0.6647, 0.3683, 0.4877], ["Y", 0.812, 0.1746, 0.5671], ["O", 0.7048, 0.5665, 0.8406], ["O", 0.6086, 0.2038, 0.3188], ["Y", 0.8314, 0.2329, 0.7268], ["O", 0.0679, 0.5312, 0.2483], ["O", 0.4956, 0.1706, 0.5196], ["O", 0.1325, 0.7842, 0.2723], ["Y", 0.3485, 0.7129, 0.5621], ["Sc", 0.8546, 0.9533, 0.6476], ["Sc", 0.7243, 0.9281, 0.7663], ["Y", 0.9225, 0.6041, 0.2672], ["O", 0.5645, 0.9934, 0.402], ["H", 0.6548, 0.1968, 0.2877], ["H", 0.5061, 0.4214, 0.2617], ["H", 0.868, 0.2153, 0.215], ["H", 0.6561, 0.8676, 0.2133], ["H", 0.1404, 0.1655, 0.9039], ["H", 0.7161, 0.5875, 0.8784], ["H", 0.9281, 0.3076, 0.9105], ["H", 0.9155, 0.8928, 0.8262]]}, "structure_after_r2scan": {"lattice_angstrom": [[11.424, 0.0, 0.0], [-5.712, 9.894, 0.0], [0.0, 0.0, 24.81]], "sites_fractional": [["W", 0.0798, 0.5751, 0.0698], ["Se", 0.7464, 0.2423, 0.0011], ["Se", 0.7445, 0.2419, 0.1348], ["W", 0.2457, 0.9092, 0.0692], ["Se", 0.914, 0.5747, 0.0014], ["Se", 0.9115, 0.5755, 0.1361], ["W", 0.0781, 0.0741, 0.0695], ["Se", 0.7461, 0.7415, 0.0006], ["Se", 0.7464, 0.7396, 0.1346], ["W", 0.2463, 0.41, 0.0694], ["Se", 0.9131, 0.075, 0.0015], ["Se", 0.9112, 0.0753, 0.1358], ["W", 0.4128, 0.7416, 0.0683], ["Se", 0.081, 0.4106, 0.0018], ["Se", 0.0797, 0.4087, 0.1368], ["W", 0.4134, 0.2416, 0.069], ["Se", 0.0802, 0.91, 0.0013], ["Se", 0.0779, 0.9076, 0.1365], ["W", 0.5787, 0.5738, 0.068], ["Se", 0.2453, 0.2421, 0.0027], ["Se", 0.2463, 0.2419, 0.1367], ["W", 0.746, 0.9079, 0.0685], ["Se", 0.4118, 0.5747, 0.001], ["Se", 0.4145, 0.5766, 0.1363], ["W", 0.5779, 0.0747, 0.0679], ["Se", 0.2452, 0.7418, 0.002], ["Se", 0.2476, 0.7426, 0.1367], ["W", 0.7451, 0.4091, 0.0683], ["Se", 0.4113, 0.0749, 0.0011], ["Se", 0.4132, 0.0752, 0.1365], ["W", 0.9134, 0.742, 0.0679], ["Se", 0.5783, 0.4073, 0.0007], ["Se", 0.5795, 0.4089, 0.1361], ["W", 0.9141, 0.243, 0.0683], ["Se", 0.5794, 0.9082, 0.0008], ["Se", 0.5786, 0.909, 0.1349], ["Y", 0.1581, 0.8443, 0.4953], ["O", 0.0387, 0.7579, 0.7065], ["Sc", 0.1199, 0.9596, 0.3049], ["O", 0.886, 0.5288, 0.6481], ["O", 0.9026, 0.0872, 0.709], ["O", 0.316, 0.5059, 0.549], ["Y", 0.7213, 0.4066, 0.7939], ["O", 0.731, 0.0577, 0.4991], ["O", 0.5769, 0.7345, 0.5379], ["O", 0.3145, 0.2972, 0.7426], ["Y", 0.9247, 0.8145, 0.4085], ["Y", 0.3386, 0.2133, 0.8168], ["Sc", 0.6277, 0.7367, 0.6176], ["O", 0.2363, 0.5944, 0.3363], ["Y", 0.8275, 0.6761, 0.6786], ["O", 0.9657, 0.0956, 0.576], ["Y", 0.813, 0.1558, 0.4177], ["Sc", 0.2751, 0.2533, 0.2714], ["Y", 0.5707, 0.6198, 0.4518], ["Sc", 0.9798, 0.167, 0.8373], ["O", 0.2173, 0.3467, 0.323], ["Sc", 0.2805, 0.4618, 0.7816], ["Sc", 0.9623, 0.5464, 0.4275], ["O", 0.5859, 0.5452, 0.6278], ["O", 0.9545, 0.2052, 0.3502], ["O", 0.2159, 0.9496, 0.5819], ["O", 0.2919, 0.3729, 0.6422], ["O", 0.5713, 0.9588, 0.7306], ["Sc", 0.4651, 0.42, 0.69], ["O", 0.4434, 0.4439, 0.2651], ["Y", 0.6885, 0.3423, 0.6417], ["Sc", 0.4558, 0.7434, 0.7313], ["Sc", 0.3861, 0.2344, 0.4673], ["Sc", 0.1792, 0.4511, 0.6135], ["O", 0.3134, 0.13, 0.3111], ["Y", 0.6859, 0.4418, 0.3523], ["O", 0.9159, 0.7962, 0.3153], ["O", 0.4308, 0.0419, 0.6671], ["O", 0.9024, 0.2507, 0.2519], ["O", 0.2828, 0.3233, 0.4348], ["Y", 0.8032, 0.9082, 0.5227], ["O", 0.7884, 0.5718, 0.4271], ["O", 0.3025, 0.0431, 0.7608], ["Y", 0.6936, 0.7169, 0.2921], ["Sc", 0.4082, 0.1044, 0.5874], ["O", 0.4126, 0.4536, 0.8308], ["Sc", 0.9775, 0.5285, 0.5748], ["O", 0.3352, 0.0363, 0.4474], ["Sc", 0.274, 0.7293, 0.2788], ["Sc", 0.1137, 0.0524, 0.5646], ["O", 0.5277, 0.44, 0.5036], ["O", 0.0946, 0.0434, 0.6543], ["O", 0.2927, 0.2098, 0.544], ["O", 0.7366, 0.18, 0.6428], ["O", 0.0736, 0.0144, 0.3767], ["O", 0.7177, 0.9524, 0.6064], ["O", 0.1752, 0.6247, 0.6136], ["O", 0.0517, 0.375, 0.677], ["O", 0.7299, 0.5493, 0.2718], ["Sc", 0.5492, 0.8544, 0.3591], ["Sc", 0.5733, 0.9807, 0.6455], ["O", 0.7391, 0.9173, 0.3387], ["O", 0.9177, 0.5056, 0.3418], ["Sc", 0.5828, 0.5986, 0.796], ["O", 0.5776, 0.5717, 0.3617], ["Y", 0.2055, 0.9489, 0.6842], ["O", 0.6641, 0.2643, 0.7257], ["Y", 0.4456, 0.0891, 0.3645], ["O", 0.8041, 0.127, 0.8006], ["O", 0.657, 0.5108, 0.735], ["Sc", 0.2653, 0.7068, 0.4065], ["Sc", 0.1154, 0.2002, 0.3891], ["Y", 0.1594, 0.3889, 0.4844], ["O", 0.0881, 0.0879, 0.2593], ["O", 0.4414, 0.6851, 0.4065], ["O", 0.8341, 0.796, 0.6032], ["O", 0.7432, 0.8135, 0.6994], ["O", 0.0935, 0.2992, 0.78], ["O", 0.5865, 0.772, 0.7951], ["O", 0.0171, 0.9254, 0.5], ["O", 0.8985, 0.9603, 0.8168], ["O", 0.471, 0.762, 0.6472], ["O", 0.5408, 0.2892, 0.4128], ["O", 0.2625, 0.6281, 0.7538], ["Y", 0.0444, 0.4141, 0.3131], ["Y", 0.0718, 0.5818, 0.7093], ["O", 0.1533, 0.1501, 0.8674], ["O", 0.8266, 0.3427, 0.4417], ["O", 0.7527, 0.8084, 0.446], ["O", 0.7876, 0.3674, 0.5619], ["Y", 0.8913, 0.0619, 0.2817], ["O", 0.5316, 0.2257, 0.8165], ["O", 0.9173, 0.4513, 0.7641], ["Sc", 0.4991, 0.0935, 0.7498], ["O", 0.7519, 0.8833, 0.2292], ["Y", 0.5123, 0.0089, 0.4859], ["O", 0.9952, 0.6268, 0.5095], ["O", 0.4767, 0.2866, 0.6282], ["O", 0.3284, 0.7941, 0.485], ["O", 0.4758, 0.9599, 0.5731], ["Y", 0.1264, 0.2266, 0.6986], ["O", 0.0972, 0.7517, 0.4131], ["O", 0.0062, 0.1941, 0.4548], ["O", 0.4496, 0.5637, 0.7313], ["Sc", 0.4243, 0.4056, 0.5741], ["O", 0.9678, 0.2558, 0.9032], ["O", 0.3722, 0.8631, 0.3447], ["O", 0.1263, 0.5179, 0.4318], ["O", 0.4833, 0.7184, 0.292], ["Sc", 0.3909, 0.5419, 0.3348], ["O", 0.0342, 0.3829, 0.5567], ["Y", 0.6921, 0.3891, 0.4883], ["Y", 0.8364, 0.1914, 0.5667], ["O", 0.7287, 0.581, 0.8412], ["O", 0.6305, 0.2353, 0.3169], ["Y", 0.8574, 0.2499, 0.7275], ["O", 0.0978, 0.5674, 0.2493], ["O", 0.5245, 0.1925, 0.5208], ["O", 0.1602, 0.821, 0.2742], ["Y", 0.3777, 0.7311, 0.5622], ["Sc", 0.8813, 0.9708, 0.6467], ["Sc", 0.7482, 0.9443, 0.7655], ["Y", 0.9537, 0.6378, 0.2715], ["O", 0.5897, 0.0255, 0.4025], ["H", 0.676, 0.2328, 0.2846], ["H", 0.5349, 0.4626, 0.2574], ["H", 0.893, 0.2755, 0.2158], ["H", 0.6631, 0.874, 0.2249], ["H", 0.1638, 0.1778, 0.9045], ["H", 0.7452, 0.6056, 0.8787], ["H", 0.8827, 0.2528, 0.9069], ["H", 0.9384, 0.9079, 0.8283]]}, "definitions": "The barrier for holes is the channel's valence edge less the insulator's, and that for electrons is the insulator's conduction edge less the channel's. By our own rule, the glass's valence edge passes over one filled level for every 20 anions, which in oxides usually puts it 0.2 to 0.7 eV under the highest, and with nitrogen can put it further. Its conduction edge passes over up to as many empty levels that are spread over fewer than ten atoms.", "run_times": ["r²SCAN and HSE06 on the channel in our DFT code, 2 runs (3 to 12 atoms): 24 to 45 s each on 16 vCPUs (AMD EPYC, Intel Xeon).", "melt, quench and vibrations of the glass with PET-MAD, 6 runs (100 atoms): 1,968 to 2,043 s each on 4 vCPUs (AMD EPYC).", "r²SCAN relaxation of the glass in our DFT code, 6 runs (100 atoms): 74 to 296 s each on 16 vCPUs (AMD EPYC).", "levels of the glass in our DFT code, once with HSE06 and twice with dielectric-dependent PBE0, 6 runs (100 atoms): 212 to 437 s each on 16 vCPUs (AMD EPYC, Intel Xeon).", "melt and quench of the film with PET-MAD, 16 runs (132 atoms): 1,889 to 3,688 s each on 4 vCPUs (AMD EPYC).", "relaxation of the sheet on the film with PET-MAD and D3, 16 runs (168 atoms): 453 to 972 s each on 4 vCPUs (AMD EPYC).", "r²SCAN+rVV10 relaxation of the stack in our DFT code, 16 runs (168 atoms): 81 to 257 s each on 16 vCPUs (AMD EPYC, Intel Xeon)."]}